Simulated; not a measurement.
{"formula": "Pr2Zn5Sn", "space_group": "Cmcm", "property": "electric field gradients and quadrupole couplings", "method": {"name": "r²SCAN", "program": "our DFT code", "known_error": "In our tests on 74 crystals, 83 quadrupole couplings of various elements lay typically 10% from the measured ones, and within 25% four times in five, though small ones can be far off."}, "notes": ["The gradients are for atoms at rest. Vzz is the tensor's principal value of largest size. A coupling is the size of eQVzz/h, for the isotope's tabulated quadrupole moment Q (Stone, IAEA, INDC(NDS)-0833, 2021). A site's number counts its element's sites in the structure's order.", "Spin–orbit coupling is left out, which can move the gradients at and beside Sn. In our tests it moved some heavy elements' by next to nothing, and Bi's in Bi₂Se₃ by over half.", "In our tests on five metals of lanthanides with 4f in the core, each relaxed in both codes, our DFT code's and VASP's gradients at atoms other than the lanthanide and Pt differed by up to a quarter, and small ones and their asymmetries by more.", "Any hyperfine field from the 4f moments of Pr is left out.", "The remaining notes are on the crystal's structure and ground state.", "Pr is calculated as trivalent, with its 4f electrons held in the core, so their moment and levels are left out. Its PAW file is pslibrary's, regenerated with an added f projector that was set by agreement with VASP.", "The ground state's values with spin–orbit coupling are our DFT code's without it, plus the changes that VASP finds in r²SCAN, since our DFT code can't add it with our PAW files that hold 4f electrons in the core."], "caution": "Some of these results are doubtful; see the notes after them.", "values": {"sites": {"Pr1": {"Vzz_1e21_V_per_m2": null}, "Pr2": {"Vzz_1e21_V_per_m2": null}, "Zn1": {"Vzz_1e21_V_per_m2": 2.81, "asymmetry": 0.28, "Vzz_axis": "along a", "isotope": "67Zn", "quadrupole_coupling_size_MHz": 8.29, "highest_NQR_line_MHz": 2.45}, "Zn2": {"Vzz_1e21_V_per_m2": 3.3, "asymmetry": 0.98, "isotope": "67Zn", "quadrupole_coupling_size_MHz": 9.73, "highest_NQR_line_MHz": 2.58}, "Zn3": {"Vzz_1e21_V_per_m2": 2.17, "asymmetry": 0.83, "Vzz_axis": "along b", "isotope": "67Zn", "quadrupole_coupling_size_MHz": 6.41, "highest_NQR_line_MHz": 1.74}, "Sn": {"Vzz_1e21_V_per_m2": -5.96, "asymmetry": 0.35}}}, "structure": {"cell": {"a": 4.463, "b": 16.576, "c": 9.043}, "sites": [["Pr", "4a", 0, 0, 0], ["Pr", "4c", 0, 0.2059, 0.25], ["Zn", "4c", 0, 0.3952, 0.25], ["Zn", "8f", 0, 0.1851, 0.6093], ["Zn", "8f", 0, 0.3434, 0.5145], ["Sn", "4c", 0, 0.5555, 0.25]], "relaxed_in": "r²SCAN", "starting_structure": "a measured one from the Crystallography Open Database"}, "ground_state": {"method": "r²SCAN", "program": "our DFT code", "energy_above_hull_meV_per_atom": 0, "magnetic_order_without_4f_moments": "none"}, "notes_on_the_results": {"notes": ["In 10²¹ V/m², Vzz comes out as −6.9 (asymmetry 0.50) at Pr1 and −4.18 (asymmetry 0.95) at Pr2. That isn't given as a value, since the 4f electrons are frozen as a round shell, which leaves out their own gradient.", "At Sn, a coarser mesh of k-points may change the gradient by up to a quarter, or by 0.04 × 10²¹ V/m² where it is small.", "Where the asymmetry is near 1, Vzz's sign and axis say little."]}, "run_times": {"this_property": ["Our DFT code, r²SCAN single point with electric field gradients, 2 runs (16 atoms): 17 s (270 k-points) and 36 s (600 k-points) on 16 vCPUs (AMD EPYC)."]}}